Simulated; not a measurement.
{"pair": "Rb–Xe", "atomic_numbers": [37, 54], "series": ["Short-range repulsion between Rb and another atom", "Short-range repulsion between Xe and another atom"], "about": "The energy of two neutral atoms as they're pushed together, over that of the separate atoms in the same method. It sets how an ion scatters and slows in plasma etching, sputtering and implantation. Each value is that of the lowest electronic state found with the nuclei at rest. A real collision can be too fast to stay in that state, and can eject electrons, and in a solid the neighbours change the last few eV.", "method": "All-electron calculations in PySCF, spin-unrestricted, with scalar relativity (spin-free X2C), Gaussian nuclei, density fitting and no spin–orbit coupling. The basis is Dyall's uncontracted all-electron triple-zeta one, to which we added even-tempered diffuse functions, and d and f functions in its gaps. It has no counterpoise correction. Of the functionals, r²SCAN is the main one, and only ωB97M-V has a term for dispersion.", "search": "At each distance r²SCAN searched the spins and the numbers of filled σ, π, δ and φ orbitals, in the like double-zeta basis, with real orbitals and the symmetry C2v. It moved one electron at a time, tried the neighbouring distances' configurations and orbitals, and tried opposite spins on the two atoms. The other methods ranked up to twelve of its configurations within 2 eV of its lowest, in that basis. Its own lowest few and each of theirs were then run in the triple-zeta basis, where each method gives its lowest. They all start from r²SCAN's orbitals, so they can miss a state that it puts higher or lacks, as where Hartree–Fock would part the two spins further, or slide into another of the same symmetry. No solution's stability was tested, so one may be a saddle point, and too high. For each free atom, up to eight within 2 eV were run in every method. A d-block atom was also run from every high-spin filling of its s and d orbitals, and of their hybrids. Under about 100 eV, Hartree–Fock then made a like search of its own for the pair, and gives the lower of its two results. MP2 and CCSD(T) weren't run on that search's states.", "correlated_methods": "CCSD(T) is unrestricted MP2 in the triple-zeta basis, plus the difference between CCSD(T) and MP2 in the double-zeta one, without its highest empty orbitals. For the pair it's the lowest over the configurations that are lowest in r²SCAN, ωB97M-V or MP2. A run with an amplitude over 0.6 has broken down, and isn't counted, for the pair or for an atom. CCSD(T) also needs the same Hartree–Fock determinant in both bases. So under 100 eV it isn't given where a jump in the difference between their MP2 correlation energies suggests otherwise, as at about 0.2% of points. MP2 and CCSD(T) correlate the outer 27 of the 91 electrons, and are given only at distances where a gap still lies between those and the rest. In MP2 tests of four heavy pairs that freeze shallow shells, that raised the repulsion by up to 4% at 20 to 110 eV, and by up to 16% at a few eV.", "formulas": "ZBL, Kr–C and Molière aren't calculations of this pair. They're the general screened Coulomb formulas that simulators of sputtering and implantation use, with the last two on Firsov's screening length, as in SDTrimSP's manual (Mutzke et al., report IPP 2019-02).", "numerical_checks": "A sample of 89 pairs was searched again, about twice as widely. Atoms with open d shells are the hardest to search, and there is one such atom in 39 of those pairs, and two in 14. Of the sample's 1845 distances, the second search was over 0.05 eV lower at 5 (at worst by 0.08 eV, for Mg–La at 2.2 Å, or 4% of its energy of 2.11 eV), and the first at 4 (at worst by 0.12 eV, for Br–Zr at 2 Å, or 7.1% of its energy of -1.67 eV). At 24 test geometries of 12 pairs, a much finer grid, exact integrals on the same density, and dropping fewer nearly dependent functions each moved r²SCAN's repulsion by at most 0.004 eV, and at most 0.7%.", "lab_check": "This sort of pair hasn't been checked against measurements, which we have only for pairs of noble gases. Pairs of noble gases missed our check against 26 curves of 14 pairs, which were fitted to the scattering of fast beams between 1954 and 1974, and mostly come from one review (Leonas, Sov. Phys. Usp. 15, 266 (1973)). At the middles of those curves, from 0.4 to 78 eV, r²SCAN's closest approach is off by a mean 5.4% (the mark was 5%, the signed mean is +3.7% and the worst 13%), CCSD(T)'s by 5.4% and the ZBL formula's by 9.7%. In its changes between pairs, of a mean 0.61 Å, r²SCAN is off by 21% (the mark was a third), with the right sign in 219 of the 222 over 0.1 Å.", "free_atoms_in_r²SCAN": {"Rb": {"spin": 1, "highest_filled_level_eV": -2.49}, "Xe": {"spin": 0, "highest_filled_level_eV": -8.59}}, "energies_eV": [{"distance_Å": 0.3, "r²SCAN": 11563.7, "LDA": 11535.2, "PBE0": 11556.9, "ωB97M-V": 11563.6, "Hartree–Fock": 11579.1, "ZBL": 11954.6, "Kr–C": 11266.1, "Molière": 12023.2}, {"distance_Å": 0.35, "r²SCAN": 7908.8, "LDA": 7884.9, "PBE0": 7904.5, "ωB97M-V": 7910.0, "Hartree–Fock": 7928.6, "ZBL": 7991.2, "Kr–C": 7512.1, "Molière": 8394.5}, {"distance_Å": 0.4, "r²SCAN": 5439.1, "LDA": 5419.2, "PBE0": 5435.7, "ωB97M-V": 5440.0, "Hartree–Fock": 5456.0, "MP2": 5449.2, "CCSD(T)": 5450.6, "ZBL": 5529.9, "Kr–C": 5173.3, "Molière": 6042.4}, {"distance_Å": 0.45, "r²SCAN": 3873.2, "LDA": 3856.2, "PBE0": 3870.8, "ωB97M-V": 3874.4, "Hartree–Fock": 3890.0, "MP2": 3882.9, "CCSD(T)": 3884.1, "ZBL": 3934.0, "Kr–C": 3656.8, "Molière": 4444.6}, {"distance_Å": 0.5, "r²SCAN": 2863.6, "LDA": 2850.1, "PBE0": 2862.2, "ωB97M-V": 2865.5, "Hartree–Fock": 2878.6, "MP2": 2873.4, "CCSD(T)": 2874.1, "ZBL": 2862.2, "Kr–C": 2641.3, "Molière": 3321.7}, {"distance_Å": 0.6, "r²SCAN": 1675.5, "LDA": 1664.7, "PBE0": 1674.2, "ωB97M-V": 1677.2, "Hartree–Fock": 1688.4, "MP2": 1682.4, "CCSD(T)": 1683.2, "ZBL": 1596.6, "Kr–C": 1451.4, "Molière": 1919.0}, {"distance_Å": 0.7, "r²SCAN": 1006.7, "LDA": 997.9, "PBE0": 1005.9, "ωB97M-V": 1008.2, "Hartree–Fock": 1019.2, "MP2": 1012.1, "CCSD(T)": 1013.3, "ZBL": 938.7, "Kr–C": 840.9, "Molière": 1143.7}, {"distance_Å": 0.8, "r²SCAN": 616.1, "LDA": 609.3, "PBE0": 615.5, "ωB97M-V": 617.3, "Hartree–Fock": 625.6, "MP2": 619.8, "CCSD(T)": 620.9, "ZBL": 573.9, "Kr–C": 506.4, "Molière": 696.6}, {"distance_Å": 0.9, "r²SCAN": 396.1, "LDA": 390.8, "PBE0": 395.7, "ωB97M-V": 397.2, "Hartree–Fock": 403.9, "MP2": 398.8, "CCSD(T)": 399.8, "ZBL": 361.8, "Kr–C": 313.8, "Molière": 431.1}, {"distance_Å": 1.0, "r²SCAN": 267.5, "LDA": 263.1, "PBE0": 267.2, "ωB97M-V": 268.5, "Hartree–Fock": 274.2, "MP2": 269.6, "CCSD(T)": 270.5, "ZBL": 234.0, "Kr–C": 198.5, "Molière": 270.2}, {"distance_Å": 1.1, "r²SCAN": 187.0, "LDA": 183.2, "PBE0": 186.7, "ωB97M-V": 187.9, "Hartree–Fock": 192.4, "MP2": 188.5, "CCSD(T)": 189.3, "ZBL": 154.7, "Kr–C": 127.6, "Molière": 171.1}, {"distance_Å": 1.2, "r²SCAN": 132.8, "LDA": 129.5, "PBE0": 132.6, "ωB97M-V": 133.9, "Hartree–Fock": 137.8, "MP2": 134.1, "CCSD(T)": 134.9, "ZBL": 104.4, "Kr–C": 83.06, "Molière": 109.2}, {"distance_Å": 1.3, "r²SCAN": 95.66, "LDA": 92.84, "PBE0": 95.46, "ωB97M-V": 96.63, "Hartree–Fock": 100.2, "MP2": 96.77, "CCSD(T)": 97.49, "ZBL": 71.67, "Kr–C": 54.57, "Molière": 70.2}, {"distance_Å": 1.4, "r²SCAN": 70.19, "LDA": 67.43, "PBE0": 69.9, "ωB97M-V": 70.67, "Hartree–Fock": 74.33, "MP2": 70.8, "CCSD(T)": 71.33, "ZBL": 50.03, "Kr–C": 36.12, "Molière": 45.39}, {"distance_Å": 1.5, "r²SCAN": 52.18, "LDA": 49.68, "PBE0": 51.93, "ωB97M-V": 52.58, "Hartree–Fock": 55.92, "MP2": 52.47, "CCSD(T)": 53.0, "ZBL": 35.46, "Kr–C": 24.06, "Molière": 29.51}, {"distance_Å": 1.6, "r²SCAN": 38.9, "LDA": 36.64, "PBE0": 38.57, "ωB97M-V": 39.13, "Hartree–Fock": 42.13, "MP2": 39.11, "CCSD(T)": 39.58, "ZBL": 25.47, "Kr–C": 16.11, "Molière": 19.26}, {"distance_Å": 1.8, "r²SCAN": 21.7, "LDA": 20.07, "PBE0": 21.48, "ωB97M-V": 21.99, "Hartree–Fock": 24.13, "MP2": 21.93, "CCSD(T)": 22.29, "ZBL": 13.62, "Kr–C": 7.314, "Molière": 8.305}, {"distance_Å": 2.0, "r²SCAN": 12.13, "LDA": 10.91, "PBE0": 11.97, "ωB97M-V": 12.3, "Hartree–Fock": 13.83, "MP2": 12.25, "CCSD(T)": 12.51, "ZBL": 7.575, "Kr–C": 3.364, "Molière": 3.625}, {"distance_Å": 2.2, "r²SCAN": 6.738, "LDA": 5.844, "PBE0": 6.624, "ωB97M-V": 6.828, "Hartree–Fock": 7.89, "MP2": 6.772, "CCSD(T)": 6.961, "ZBL": 4.343, "Kr–C": 1.564, "Molière": 1.598}, {"distance_Å": 2.4, "r²SCAN": 3.703, "LDA": 3.055, "PBE0": 3.635, "ωB97M-V": 3.744, "Hartree–Fock": 4.479, "MP2": 3.693, "CCSD(T)": 3.824, "ZBL": 2.548, "Kr–C": 0.733, "Molière": 0.711}, {"distance_Å": 2.6, "r²SCAN": 2.013, "LDA": 1.548, "PBE0": 1.979, "ωB97M-V": 2.027, "Hartree–Fock": 2.54, "MP2": 1.987, "CCSD(T)": 2.075, "ZBL": 1.522, "Kr–C": 0.346, "Molière": 0.318}, {"distance_Å": 2.8, "r²SCAN": 1.084, "LDA": 0.751, "PBE0": 1.075, "ωB97M-V": 1.086, "Hartree–Fock": 1.45, "MP2": 1.058, "CCSD(T)": 1.117, "ZBL": 0.921, "Kr–C": 0.164, "Molière": 0.143}, {"distance_Å": 3.0, "r²SCAN": 0.581, "LDA": 0.34, "PBE0": 0.587, "ωB97M-V": 0.579, "Hartree–Fock": 0.845, "MP2": 0.563, "CCSD(T)": 0.6, "ZBL": 0.563, "Kr–C": 0.078, "Molière": 0.065}, {"distance_Å": 3.25, "r²SCAN": 0.269, "LDA": 0.102, "PBE0": 0.282, "ωB97M-V": 0.267, "Hartree–Fock": 0.453, "MP2": 0.26, "CCSD(T)": 0.281, "ZBL": 0.308, "Kr–C": 0.031, "Molière": 0.024}, {"distance_Å": 3.5, "r²SCAN": 0.128, "LDA": 0.006, "PBE0": 0.142, "ωB97M-V": 0.128, "Hartree–Fock": 0.264, "MP2": 0.126, "CCSD(T)": 0.137, "ZBL": 0.17, "Kr–C": 0.013, "Molière": 0.009}, {"distance_Å": 3.75, "r²SCAN": 0.064, "LDA": -0.031, "PBE0": 0.075, "ωB97M-V": 0.067, "Hartree–Fock": 0.17, "MP2": 0.065, "CCSD(T)": 0.07, "ZBL": 0.094, "Kr–C": 0.005, "Molière": 0.003}, {"distance_Å": 4.0, "r²SCAN": 0.033, "LDA": -0.045, "PBE0": 0.04, "ωB97M-V": 0.039, "Hartree–Fock": 0.118, "MP2": 0.035, "CCSD(T)": 0.037, "ZBL": 0.053, "Kr–C": 0.002, "Molière": 0.001}], "closest_approach": {"about": "The turning point of a head-on collision with that energy in the centre-of-mass frame, by interpolating each method's energies.", "values": [{"energy_eV": 1, "distance_Å": {"r²SCAN": 2.826, "LDA": 2.722, "PBE0": 2.824, "ωB97M-V": 2.826, "Hartree–Fock": 2.936, "MP2": 2.818, "CCSD(T)": 2.836, "ZBL": 2.767, "Kr–C": 2.318, "Molière": 2.315}, "formulas'_errors_in_%_of_r²SCAN's_distance": {"ZBL": -2.1, "Kr–C": -18.0, "Molière": -18.1}, "of_the_methods_but_Hartree–Fock": {"spread_in_%_of_r²SCAN's_distance": 4.0, "against_ZBL": "they disagree on the sign"}}, {"energy_eV": 3, "distance_Å": {"r²SCAN": 2.469, "LDA": 2.406, "PBE0": 2.463, "ωB97M-V": 2.473, "Hartree–Fock": 2.541, "MP2": 2.468, "CCSD(T)": 2.48, "ZBL": 2.338, "Kr–C": 2.03, "Molière": 2.046}, "formulas'_errors_in_%_of_r²SCAN's_distance": {"ZBL": -5.3, "Kr–C": -17.8, "Molière": -17.1}, "of_the_methods_but_Hartree–Fock": {"spread_in_%_of_r²SCAN's_distance": 3.0, "against_ZBL": "all stop the atoms farther apart"}}, {"energy_eV": 10, "distance_Å": {"r²SCAN": 2.066, "LDA": 2.028, "PBE0": 2.061, "ωB97M-V": 2.071, "Hartree–Fock": 2.116, "MP2": 2.069, "CCSD(T)": 2.077, "ZBL": 1.904, "Kr–C": 1.72, "Molière": 1.756}, "formulas'_errors_in_%_of_r²SCAN's_distance": {"ZBL": -7.8, "Kr–C": -16.7, "Molière": -15.0}, "of_the_methods_but_Hartree–Fock": {"spread_in_%_of_r²SCAN's_distance": 2.3, "against_ZBL": "all stop the atoms farther apart"}}, {"energy_eV": 30, "distance_Å": {"r²SCAN": 1.689, "LDA": 1.666, "PBE0": 1.685, "ωB97M-V": 1.692, "Hartree–Fock": 1.721, "MP2": 1.691, "CCSD(T)": 1.696, "ZBL": 1.55, "Kr–C": 1.446, "Molière": 1.496}, "formulas'_errors_in_%_of_r²SCAN's_distance": {"ZBL": -8.2, "Kr–C": -14.4, "Molière": -11.4}, "of_the_methods_but_Hartree–Fock": {"spread_in_%_of_r²SCAN's_distance": 1.8, "against_ZBL": "all stop the atoms farther apart"}}, {"energy_eV": 100, "distance_Å": {"r²SCAN": 1.286, "LDA": 1.277, "PBE0": 1.286, "ωB97M-V": 1.289, "Hartree–Fock": 1.301, "MP2": 1.29, "CCSD(T)": 1.292, "ZBL": 1.211, "Kr–C": 1.156, "Molière": 1.22}, "formulas'_errors_in_%_of_r²SCAN's_distance": {"ZBL": -5.8, "Kr–C": -10.1, "Molière": -5.2}, "of_the_methods_but_Hartree–Fock": {"spread_in_%_of_r²SCAN's_distance": 1.1, "against_ZBL": "all stop the atoms farther apart"}}, {"energy_eV": 300, "distance_Å": {"r²SCAN": 0.97, "LDA": 0.966, "PBE0": 0.969, "ωB97M-V": 0.971, "Hartree–Fock": 0.976, "MP2": 0.972, "CCSD(T)": 0.973, "ZBL": 0.942, "Kr–C": 0.91, "Molière": 0.977}, "formulas'_errors_in_%_of_r²SCAN's_distance": {"ZBL": -2.8, "Kr–C": -6.2, "Molière": 0.8}, "of_the_methods_but_Hartree–Fock": {"spread_in_%_of_r²SCAN's_distance": 0.7, "against_ZBL": "all stop the atoms farther apart"}}, {"energy_eV": 1000, "distance_Å": {"r²SCAN": 0.701, "LDA": 0.7, "PBE0": 0.701, "ωB97M-V": 0.702, "Hartree–Fock": 0.704, "MP2": 0.702, "CCSD(T)": 0.703, "ZBL": 0.688, "Kr–C": 0.667, "Molière": 0.727}, "formulas'_errors_in_%_of_r²SCAN's_distance": {"ZBL": -2.0, "Kr–C": -4.8, "Molière": 3.6}, "of_the_methods_but_Hartree–Fock": {"spread_in_%_of_r²SCAN's_distance": 0.4, "against_ZBL": "all stop the atoms farther apart"}}, {"energy_eV": 3000, "distance_Å": {"r²SCAN": 0.492, "LDA": 0.4912, "PBE0": 0.4919, "ωB97M-V": 0.4921, "Hartree–Fock": 0.4929, "MP2": 0.4926, "CCSD(T)": 0.4926, "ZBL": 0.4924, "Kr–C": 0.4801, "Molière": 0.518}, "formulas'_errors_in_%_of_r²SCAN's_distance": {"ZBL": 0.1, "Kr–C": -2.4, "Molière": 5.3}, "of_the_methods_but_Hartree–Fock": {"spread_in_%_of_r²SCAN's_distance": 0.3, "against_ZBL": "they disagree on the sign"}}]}, "momentum_transfer_cross_section": {"about": "The classical scattering integral of 1 − cos θ over the impact area, at that energy in the centre-of-mass frame, by our own quadrature. A calculated curve counts only where it's positive, so the pair's attraction is left out. The nuclear stopping is the energy that the moving atom loses to one at rest, integrated over the impact area, and so is that area times half its loss in a head-on collision. It's for the elements' mean masses, and leaves out electronic stopping.", "values": [{"energy_eV": 100, "area_Å²": {"r²SCAN": 6.2, "LDA": 6.08, "PBE0": 6.18, "ωB97M-V": 6.22, "Hartree–Fock": 6.38, "MP2": 6.22, "CCSD(T)": 6.24, "ZBL": 5.34, "Kr–C": 4.81, "Molière": 5.28}, "formulas'_errors_in_%_of_r²SCAN's_area": {"ZBL": -13.9, "Kr–C": -22.3, "Molière": -14.8}, "nuclear_stopping": {"Rb on Xe": {"energy_in_the_laboratory_eV": 165, "eV_Å²": {"r²SCAN": 489.0, "ZBL": 421.0}}, "Xe on Rb": {"energy_in_the_laboratory_eV": 254, "eV_Å²": {"r²SCAN": 751.0, "ZBL": 647.0}}}}, {"energy_eV": 300, "area_Å²": {"r²SCAN": 3.6, "LDA": 3.57, "PBE0": 3.6, "ωB97M-V": 3.61, "Hartree–Fock": 3.66, "MP2": 3.62, "CCSD(T)": 3.63, "ZBL": 3.3, "Kr–C": 3.06, "Molière": 3.49}, "formulas'_errors_in_%_of_r²SCAN's_area": {"ZBL": -8.4, "Kr–C": -15.0, "Molière": -3.2}, "nuclear_stopping": {"Rb on Xe": {"energy_in_the_laboratory_eV": 495, "eV_Å²": {"r²SCAN": 852.0, "ZBL": 781.0}}, "Xe on Rb": {"energy_in_the_laboratory_eV": 761, "eV_Å²": {"r²SCAN": 1310.0, "ZBL": 1200.0}}}}, {"energy_eV": 1000, "area_Å²": {"r²SCAN": 1.89, "LDA": 1.88, "PBE0": 1.89, "ωB97M-V": 1.89, "Hartree–Fock": 1.91, "MP2": 1.9, "CCSD(T)": 1.9, "ZBL": 1.82, "Kr–C": 1.71, "Molière": 2.02}, "formulas'_errors_in_%_of_r²SCAN's_area": {"ZBL": -3.8, "Kr–C": -9.5, "Molière": 6.6}, "nuclear_stopping": {"Rb on Xe": {"energy_in_the_laboratory_eV": 1651, "eV_Å²": {"r²SCAN": 1490.0, "ZBL": 1430.0}}, "Xe on Rb": {"energy_in_the_laboratory_eV": 2536, "eV_Å²": {"r²SCAN": 2290.0, "ZBL": 2200.0}}}}, {"energy_eV": 3000, "area_Å²": {"r²SCAN": 0.991, "LDA": 0.987, "PBE0": 0.99, "ωB97M-V": 0.991, "Hartree–Fock": 0.995, "MP2": 0.993, "CCSD(T)": 0.994, "ZBL": 0.971, "Kr–C": 0.92, "Molière": 1.09}, "formulas'_errors_in_%_of_r²SCAN's_area": {"ZBL": -2.0, "Kr–C": -7.1, "Molière": 9.9}, "nuclear_stopping": {"Rb on Xe": {"energy_in_the_laboratory_eV": 4953, "eV_Å²": {"r²SCAN": 2340.0, "ZBL": 2300.0}}, "Xe on Rb": {"energy_in_the_laboratory_eV": 7609, "eV_Å²": {"r²SCAN": 3600.0, "ZBL": 3530.0}}}}]}, "electronic_states": {"about": "In r²SCAN. The screening is the energy as a share of the bare nuclei's repulsion. The spin is the excess of electrons with one spin over those with the other, or 2S. Where S² is well over S(S + 1), the determinant mixes several spin states, and its spin needn't be the true ground state's. Other methods' spins are given where their lowest configuration's differs. A dipole is positive if the second atom's end is. The next configuration's energy is over the lowest's, and is given only where one that was run lies within 1 eV. It has to differ in its numbers of σ, π, δ or φ electrons, or of doubly filled orbitals.", "values": [{"distance_Å": 0.3, "screening": 0.121, "electrons": "32 σ, 39 π, 16 δ, 4 φ", "spin": 1, "S²": 0.76, "highest_filled_level_eV": -3.75, "dipole_D": -3.41, "starts_tried": 13}, {"distance_Å": 0.35, "screening": 0.0962, "electrons": "32 σ, 39 π, 16 δ, 4 φ", "spin": 1, "S²": 0.76, "highest_filled_level_eV": -2.85, "dipole_D": -3.99, "next_configuration_eV": 0.19, "starts_tried": 15}, {"distance_Å": 0.4, "screening": 0.0756, "electrons": "35 σ, 36 π, 16 δ, 4 φ", "spin": 1, "S²": 0.75, "highest_filled_level_eV": -3.11, "dipole_D": 1.86, "next_configuration_eV": 0.15, "starts_tried": 19}, {"distance_Å": 0.45, "screening": 0.0606, "electrons": "36 σ, 36 π, 15 δ, 4 φ", "spin": 1, "S²": 0.75, "highest_filled_level_eV": -3.86, "dipole_D": 0.71, "next_configuration_eV": 0.01, "starts_tried": 22}, {"distance_Å": 0.5, "screening": 0.0498, "electrons": "36 σ, 38 π, 14 δ, 3 φ", "spin": 5, "S²": 8.76, "highest_filled_level_eV": -4.42, "dipole_D": -2.03, "spin_in_other_methods": {"LDA": 3, "ωB97M-V": 3}, "next_configuration_eV": 0.21, "starts_tried": 28}, {"distance_Å": 0.6, "screening": 0.0349, "electrons": "36 σ, 40 π, 15 δ", "spin": 3, "S²": 3.93, "highest_filled_level_eV": -4.34, "dipole_D": -1.95, "starts_tried": 28}, {"distance_Å": 0.7, "screening": 0.0245, "electrons": "36 σ, 40 π, 15 δ", "spin": 1, "S²": 0.75, "highest_filled_level_eV": -3.16, "dipole_D": -1.5, "starts_tried": 16}, {"distance_Å": 0.8, "screening": 0.0171, "electrons": "36 σ, 40 π, 15 δ", "spin": 1, "S²": 0.75, "highest_filled_level_eV": -2.76, "dipole_D": -0.94, "starts_tried": 14}, {"distance_Å": 0.9, "screening": 0.0124, "electrons": "36 σ, 40 π, 15 δ", "spin": 1, "S²": 0.75, "highest_filled_level_eV": -2.48, "dipole_D": -0.77, "starts_tried": 14}, {"distance_Å": 1.0, "screening": 0.0093, "electrons": "36 σ, 40 π, 15 δ", "spin": 1, "S²": 0.75, "highest_filled_level_eV": -2.19, "dipole_D": -0.81, "spin_in_other_methods": {"Hartree–Fock": 3}, "next_configuration_eV": 0.58, "starts_tried": 14}, {"distance_Å": 1.1, "screening": 0.00715, "electrons": "37 σ, 40 π, 14 δ", "spin": 3, "S²": 3.76, "highest_filled_level_eV": -2.86, "dipole_D": 0.84, "spin_in_other_methods": {"LDA": 1, "ωB97M-V": 1}, "next_configuration_eV": 0.08, "starts_tried": 18}, {"distance_Å": 1.2, "screening": 0.00554, "electrons": "37 σ, 40 π, 14 δ", "spin": 3, "S²": 3.76, "highest_filled_level_eV": -3.03, "dipole_D": 0.55, "next_configuration_eV": 0.88, "starts_tried": 17}, {"distance_Å": 1.3, "screening": 0.00432, "electrons": "37 σ, 40 π, 14 δ", "spin": 3, "S²": 3.76, "highest_filled_level_eV": -2.8, "dipole_D": 0.27, "next_configuration_eV": 0.73, "starts_tried": 18}, {"distance_Å": 1.4, "screening": 0.00342, "electrons": "38 σ, 40 π, 13 δ", "spin": 1, "S²": 0.83, "highest_filled_level_eV": -2.95, "dipole_D": 0.94, "spin_in_other_methods": {"Hartree–Fock": 3}, "next_configuration_eV": 0.09, "starts_tried": 19}, {"distance_Å": 1.5, "screening": 0.00272, "electrons": "38 σ, 40 π, 13 δ", "spin": 1, "S²": 1.08, "highest_filled_level_eV": -2.54, "dipole_D": 0.05, "next_configuration_eV": 0.13, "starts_tried": 18}, {"distance_Å": 1.6, "screening": 0.00216, "electrons": "39 σ, 40 π, 12 δ", "spin": 1, "S²": 0.75, "highest_filled_level_eV": -2.71, "dipole_D": -1.17, "next_configuration_eV": 0.61, "starts_tried": 15}, {"distance_Å": 1.8, "screening": 0.00136, "electrons": "39 σ, 40 π, 12 δ", "spin": 1, "S²": 0.75, "highest_filled_level_eV": -2.58, "dipole_D": -1.69, "starts_tried": 10}, {"distance_Å": 2.0, "screening": 0.000843, "electrons": "39 σ, 40 π, 12 δ", "spin": 1, "S²": 0.75, "highest_filled_level_eV": -2.42, "dipole_D": -1.06, "starts_tried": 8}, {"distance_Å": 2.2, "screening": 0.000515, "electrons": "39 σ, 40 π, 12 δ", "spin": 1, "S²": 0.75, "highest_filled_level_eV": -2.32, "dipole_D": -0.18, "starts_tried": 8}, {"distance_Å": 2.4, "screening": 0.000309, "electrons": "39 σ, 40 π, 12 δ", "spin": 1, "S²": 0.75, "highest_filled_level_eV": -2.28, "dipole_D": 0.73, "starts_tried": 8}, {"distance_Å": 2.6, "screening": 0.000182, "electrons": "39 σ, 40 π, 12 δ", "spin": 1, "S²": 0.75, "highest_filled_level_eV": -2.26, "dipole_D": 1.49, "starts_tried": 8}, {"distance_Å": 2.8, "screening": 0.000105, "electrons": "39 σ, 40 π, 12 δ", "spin": 1, "S²": 0.75, "highest_filled_level_eV": -2.25, "dipole_D": 1.99, "starts_tried": 8}, {"distance_Å": 3.0, "screening": 6.06e-05, "electrons": "39 σ, 40 π, 12 δ", "spin": 1, "S²": 0.75, "highest_filled_level_eV": -2.26, "dipole_D": 2.25, "starts_tried": 8}, {"distance_Å": 3.25, "screening": 3.04e-05, "electrons": "39 σ, 40 π, 12 δ", "spin": 1, "S²": 0.75, "highest_filled_level_eV": -2.28, "dipole_D": 2.3, "starts_tried": 8}, {"distance_Å": 3.5, "screening": 1.56e-05, "electrons": "39 σ, 40 π, 12 δ", "spin": 1, "S²": 0.75, "highest_filled_level_eV": -2.31, "dipole_D": 2.15, "starts_tried": 8}, {"distance_Å": 3.75, "screening": 8.36e-06, "electrons": "39 σ, 40 π, 12 δ", "spin": 1, "S²": 0.75, "highest_filled_level_eV": -2.34, "dipole_D": 1.87, "starts_tried": 8}, {"distance_Å": 4.0, "screening": 4.65e-06, "electrons": "39 σ, 40 π, 12 δ", "spin": 1, "S²": 0.75, "highest_filled_level_eV": -2.38, "dipole_D": 1.54, "starts_tried": 8}]}, "convergence_with_the_basis": [{"distance_Å": 0.5, "r²SCAN_eV": {"double_zeta": 2897.7, "triple_zeta": 2863.6, "quadruple_zeta": 2854.5}, "triple_over_quadruple_in_%": 0.3}, {"distance_Å": 1.0, "r²SCAN_eV": {"double_zeta": 270.1, "triple_zeta": 267.5, "quadruple_zeta": 266.4}, "triple_over_quadruple_in_%": 0.4}, {"distance_Å": 1.6, "r²SCAN_eV": {"double_zeta": 39.2, "triple_zeta": 38.9, "quadruple_zeta": 38.74}, "triple_over_quadruple_in_%": 0.4}, {"distance_Å": 2.4, "r²SCAN_eV": {"double_zeta": 3.712, "triple_zeta": 3.703, "quadruple_zeta": 3.686}, "triple_over_quadruple_in_%": 0.5}], "against_VASP": {"about": "How close VASP's PAW files can come. These are other runs than those above: r²SCAN without spin and with Fermi smearing of 0.3 eV, for the pair and its atoms, so that both codes treat spin and occupations alike. The values are free energies. VASP had its PBE-made files, a cubic box of 11 Å and the stated cutoff. Its error is against PySCF with all electrons, and includes those of its frozen cores, its overlapping spheres, its cutoff and its box, and that of PySCF's basis. The box's reached 3.5% in tests with Cs, at 3 eV. VASP's error is given as a percentage only where the all-electron repulsion is over 3 eV. A null is a run that didn't converge or finish, as VASP's may not where its spheres overlap far.", "values": [{"distance_Å": 1.0, "all_electrons_eV": 267.4, "VASP_eV": {"Rb_pv and Xe at 400 eV": 221.3, "Rb_sv and Xe at 400 eV": 195.8, "Rb_sv_GW and Xe_sv_GW at 900 eV": 297.2}, "error_in_%": {"Rb_pv and Xe at 400 eV": -17.2, "Rb_sv and Xe at 400 eV": -26.8, "Rb_sv_GW and Xe_sv_GW at 900 eV": 11.1}}, {"distance_Å": 1.1, "all_electrons_eV": 186.9, "VASP_eV": {"Rb_pv and Xe at 400 eV": 166.6, "Rb_sv and Xe at 400 eV": 167.5, "Rb_sv_GW and Xe_sv_GW at 900 eV": 204.0}, "error_in_%": {"Rb_pv and Xe at 400 eV": -10.9, "Rb_sv and Xe at 400 eV": -10.4, "Rb_sv_GW and Xe_sv_GW at 900 eV": 9.2}}, {"distance_Å": 1.2, "all_electrons_eV": 133.2, "VASP_eV": {"Rb_pv and Xe at 400 eV": 125.3, "Rb_sv and Xe at 400 eV": 128.4, "Rb_sv_GW and Xe_sv_GW at 900 eV": 140.2}, "error_in_%": {"Rb_pv and Xe at 400 eV": -6.0, "Rb_sv and Xe at 400 eV": -3.7, "Rb_sv_GW and Xe_sv_GW at 900 eV": 5.2}}, {"distance_Å": 1.3, "all_electrons_eV": 96.08, "VASP_eV": {"Rb_pv and Xe at 400 eV": 94.35, "Rb_sv and Xe at 400 eV": 96.68, "Rb_sv_GW and Xe_sv_GW at 900 eV": 97.81}, "error_in_%": {"Rb_pv and Xe at 400 eV": -1.8, "Rb_sv and Xe at 400 eV": 0.6, "Rb_sv_GW and Xe_sv_GW at 900 eV": 1.8}}, {"distance_Å": 1.4, "all_electrons_eV": 70.12, "VASP_eV": {"Rb_pv and Xe at 400 eV": 71.4, "Rb_sv and Xe at 400 eV": 72.92, "Rb_sv_GW and Xe_sv_GW at 900 eV": 70.31}, "error_in_%": {"Rb_pv and Xe at 400 eV": 1.8, "Rb_sv and Xe at 400 eV": 4.0, "Rb_sv_GW and Xe_sv_GW at 900 eV": 0.3}}, {"distance_Å": 1.5, "all_electrons_eV": 52.0, "VASP_eV": {"Rb_pv and Xe at 400 eV": 54.2, "Rb_sv and Xe at 400 eV": 55.21, "Rb_sv_GW and Xe_sv_GW at 900 eV": 51.98}, "error_in_%": {"Rb_pv and Xe at 400 eV": 4.2, "Rb_sv and Xe at 400 eV": 6.2, "Rb_sv_GW and Xe_sv_GW at 900 eV": 0.0}}, {"distance_Å": 1.6, "all_electrons_eV": 38.83, "VASP_eV": {"Rb_pv and Xe at 400 eV": 41.2, "Rb_sv and Xe at 400 eV": 41.68, "Rb_sv_GW and Xe_sv_GW at 900 eV": 38.87}, "error_in_%": {"Rb_pv and Xe at 400 eV": 6.1, "Rb_sv and Xe at 400 eV": 7.3, "Rb_sv_GW and Xe_sv_GW at 900 eV": 0.1}}, {"distance_Å": 1.8, "all_electrons_eV": 21.71, "VASP_eV": {"Rb_pv and Xe at 400 eV": 23.7, "Rb_sv and Xe at 400 eV": 23.32, "Rb_sv_GW and Xe_sv_GW at 900 eV": 21.73}, "error_in_%": {"Rb_pv and Xe at 400 eV": 9.2, "Rb_sv and Xe at 400 eV": 7.4, "Rb_sv_GW and Xe_sv_GW at 900 eV": 0.1}}, {"distance_Å": 2.0, "all_electrons_eV": 12.13, "VASP_eV": {"Rb_pv and Xe at 400 eV": 13.45, "Rb_sv and Xe at 400 eV": 12.82, "Rb_sv_GW and Xe_sv_GW at 900 eV": 12.11}, "error_in_%": {"Rb_pv and Xe at 400 eV": 10.9, "Rb_sv and Xe at 400 eV": 5.7, "Rb_sv_GW and Xe_sv_GW at 900 eV": -0.2}}, {"distance_Å": 2.2, "all_electrons_eV": 6.716, "VASP_eV": {"Rb_pv and Xe at 400 eV": 7.46, "Rb_sv and Xe at 400 eV": 6.977, "Rb_sv_GW and Xe_sv_GW at 900 eV": 6.69}, "error_in_%": {"Rb_pv and Xe at 400 eV": 11.1, "Rb_sv and Xe at 400 eV": 3.9, "Rb_sv_GW and Xe_sv_GW at 900 eV": -0.4}}, {"distance_Å": 2.4, "all_electrons_eV": 3.67, "VASP_eV": {"Rb_pv and Xe at 400 eV": 4.039, "Rb_sv and Xe at 400 eV": 3.749, "Rb_sv_GW and Xe_sv_GW at 900 eV": 3.638}, "error_in_%": {"Rb_pv and Xe at 400 eV": 10.0, "Rb_sv and Xe at 400 eV": 2.2, "Rb_sv_GW and Xe_sv_GW at 900 eV": -0.9}}]}, "run_times": ["a free atom's levels in PySCF, in r²SCAN and then Hartree–Fock, to choose its frozen core, 2 runs (1 atoms): 4 to 5 s each on 16 vCPUs (AMD EPYC).", "all-electron runs of a free atom in PySCF: a search of its configurations in r²SCAN, and then LDA, PBE0, ωB97M-V, Hartree–Fock, MP2 and CCSD(T), 2 runs (1 atoms): 30 to 33 s each on 16 vCPUs (AMD EPYC).", "all-electron runs of the pair at each distance in PySCF: a search of its configurations in r²SCAN, and then LDA, PBE0, ωB97M-V, Hartree–Fock, MP2 and CCSD(T) (2 atoms): 7,194 s on 32 vCPUs (Intel Xeon).", "a search of the pair's configurations, in all-electron Hartree–Fock in PySCF (2 atoms): 1,723 s on 16 vCPUs (AMD EPYC).", "all-electron r²SCAN single points without spin in PySCF, of the pair and its atoms (2 atoms): 162 s on 16 vCPUs (AMD EPYC)."]}